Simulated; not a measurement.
{"formula": "HfMo3Mn8", "space_group": "P3m1", "property": "relaxed structure and formation energy", "method": {"name": "r²SCAN", "program": "dft", "known_error": "On magnetic metals in our tests, it missed measured formation enthalpies by 0.08 eV per atom and volumes by 2% on average. Its competing phases and elements may have used any of our builds. Put on one zero, their energies agreed within 0.13 meV per atom in nine of ten, but about one magnetic run in fifty ended in another state."}, "notes": ["A learned potential took the relaxation's first steps, and DFT finished it. No distortion of lower symmetry was looked for, except any that an order of spins or orbitals brings, so the crystal may be unstable against one.", "The values with spin–orbit coupling rest on a further run, with no atom moved and the spins started along c. All the others leave it out.", "The hull is built from a list of measured and predicted phases of these elements, in the same method. Most of those were relaxed by a learned potential and then loosely by DFT, which in a few left the potential's cell as it was.", "In our tests the cohesive energies of 22 transition metals missed by 0.4 eV per atom on average, and a compound carries its elements' errors in proportion.", "The states at the Fermi level are averaged over about 0.1 eV.", "A label such as Mo1 counts that element's sites, in the structure's order.", "The formation energy is relative to hcp Hf, bcc Mo and antiferromagnetic δ-Mn (lower in r²SCAN than its usual form).", "Our list of phases has no other structure of this formula, so none was compared.", "r²SCAN can give a metal moments that are too large, or that the real one lacks, and can choose the wrong order.", "r²SCAN's large moments on Mn made several metals' volumes over 5% too large in our tests."], "caution": "Some of these results are doubtful; see the notes after them.", "structure": {"cell": {"a": 4.981, "c": 7.929}, "sites": [["Hf", "1a", 0, 0, 0], ["Mo", "1a", 0, 0, 0.3686], ["Mo", "1b", "1/3", "2/3", 0.5018], ["Mo", "1b", "1/3", "2/3", 0.8476], ["Mn", "1c", "2/3", "1/3", 0.4313], ["Mn", "1c", "2/3", "1/3", 0.9306], ["Mn", "3d", 0.4936, 0.5064, 0.1857], ["Mn", "3d", 0.839, 0.161, 0.6774]], "relaxed_in": "r²SCAN", "before_relaxation": {"source": "a calculated one from the Alexandria database", "space_group": "P3m1", "cell": {"a": 4.76, "c": 7.825}, "sites": [["Hf", "1a", 0, 0, 0], ["Mo", "1a", 0, 0, 0.3785], ["Mo", "1b", "1/3", "2/3", 0.5014], ["Mo", "1b", "1/3", "2/3", 0.8669], ["Mn", "1c", "2/3", "1/3", 0.443], ["Mn", "1c", "2/3", "1/3", 0.9436], ["Mn", "3d", 0.4944, 0.5056, 0.1931], ["Mn", "3d", 0.8378, 0.1622, 0.6855]]}}, "values": {"formation_energy_eV_per_atom": 0.025, "energy_above_hull_meV_per_atom": 73, "cohesive_energy_eV_per_atom": 4.07, "band_gap_eV": 0.0, "states_at_fermi_level_per_eV_per_atom": 0.69, "unenhanced_sommerfeld_coefficient_mJ_per_K2_per_mol_of_atoms": 1.62, "density_g_per_cm3": 8.83, "volume_Å3_per_atom": 14.2, "magnetic_order": "antiferromagnetic", "kind_of_order_is_decided_in_this_method": true, "net_moment_μB_per_formula_unit": 0.0, "formation_energy_with_spin_orbit_eV_per_atom": 0.023, "band_gap_with_spin_orbit_eV": 0.0, "states_at_fermi_level_with_spin_orbit_per_eV_per_atom": 0.69, "dimensions_of_bonding": 3, "is_polar": true, "nearest_neighbours_Å": {"Mn–Mn": 2.39, "Mo–Mo": 2.74, "Mo–Mn": 2.81, "Hf–Mn": 2.89}, "neighbours": {"Hf": "12 Mn (6 at 2.89, 3 at 2.91 and 3 at 2.93 Å) and 4 Mo (1 at 2.92 and 3 at 3.12 Å)", "Mo1": "12 Mn (3 at 2.81, 6 at 2.88 and 3 at 2.92 Å), 1 Hf at 2.92 Å and 3 Mo at 3.06 Å", "Mo2": "4 Mo (1 at 2.74 and 3 at 3.06 Å) and 12 Mn (6 at 2.85, 3 at 2.86 and 3 at 2.93 Å)", "Mo3": "1 Mo at 2.74 Å, 12 Mn (6 at 2.83, 3 at 2.95 and 3 at 3.02 Å) and 3 Hf at 3.12 Å", "Mn1": "6 Mn at 2.45 Å and 6 Mo (3 at 2.92 and 3 at 2.93 Å) [icosahedron]", "Mn2": "6 Mn (3 at 2.50 and 3 at 2.51 Å), 3 Hf at 2.93 Å and 3 Mo at 2.95 Å [icosahedron]", "Mn3": "6 Mn at 2.39 to 2.59 Å, 4 Mo (1 at 2.86, 2 at 2.88 and 1 at 3.02 Å) and 2 Hf at 2.89 Å [icosahedron]", "Mn4": "6 Mn at 2.41 to 2.57 Å, 5 Mo (1 at 2.81, 2 at 2.83 and 2 at 2.85 Å) and 1 Hf at 2.91 Å [icosahedron]"}, "lowest_mixture_of_other_formulas": [{"formula": "Mn", "share_of_atoms": 0.5}, {"formula": "HfMn2", "space_group": "P6_3/mmc", "share_of_atoms": 0.25, "formation_energy_eV_per_atom": -0.192, "structure_is_from": "the Materials Project"}, {"formula": "Mo", "share_of_atoms": 0.25}], "energy_above_that_mixture_meV_per_atom": 73}, "notes_on_the_results": {"notes": ["A non-collinear magnetic order, of which none was calculated, is likely to be lower.", "In its magnetic order, a distortion strains the crystal by up to 0.9% and shifts atoms by up to 0.06 Å, which is averaged out in the structure that is given."]}, "run_times": {"relaxation_and_ground_state": ["The learned potential PET-OMat, first guess at the structure, which DFT may not use (12 atoms): 10 s on 4 vCPUs (AMD EPYC).", "r²SCAN single point, 2 runs (12 atoms, spin-polarised): 1.9 min (288 k-points, light settings) and 3.6 min (75 k-points) on 4 vCPUs.", "r²SCAN single point (12 atoms, 320 k-points, spin-polarised, light settings): 2.9 min on 16 vCPUs (Intel Xeon).", "r²SCAN relaxation, 6 runs (spin-polarised): from 45 s (12 atoms, 288 k-points, 9 steps) to 2.6 min (24 atoms, 128 k-points, 8 steps) on 16 vCPUs (AMD EPYC), summing to 8.3 min.", "r²SCAN single point, 21 runs (12 atoms, light settings): from 25 s (320 k-points) to 5.4 min (320 k-points, spin-polarised) on 4 vCPUs, summing to 20 min.", "r²SCAN single point, 51 runs (spin-polarised): from 16 s (12 atoms, 384 k-points, light settings) to 2.6 min (24 atoms, 256 k-points, light settings) on 16 vCPUs, summing to 36 min.", "r²SCAN single point, with its SCF unconverged (12 atoms, 320 k-points, spin-polarised, light settings): 8.3 min on 4 vCPUs (AMD EPYC).", "r²SCAN single point with band energies (24 atoms, 280 k-points, bands at 210 k-points, spin-polarised): 3.4 min on 16 vCPUs (AMD EPYC).", "r²SCAN single point with density of states (24 atoms, 54 k-points, 432-point k-mesh for the density of states, spin-polarised): 70 s on 16 vCPUs (AMD EPYC).", "r²SCAN+SOC single point with density of states (24 atoms, 54 k-points, 432-point k-mesh for the density of states): 3.0 min on 16 vCPUs (AMD EPYC).", "Together these used 17 vCPU-hours."]}}